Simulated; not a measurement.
{"formula": "BiCuPtS3", "space_group": "P2_12_12_1", "property": "Pockels effect", "method": {"name": "r²SCAN perturbation theory for χ⁽²⁾, the Raman tensors, the Born charges and the vibrations at Γ, in a clamped cell at 0 K and at low optical frequency", "program": "The DFT code, with our own scripts for combining those by Veithen, Gonze and Ghosez's formula", "known_error": "In our tests on three crystals whose gaps in r²SCAN are under 1.5 eV, CdSe's r was 0.9 times the measured one, GaAs's 1.4 times, and CuCl's had the wrong sign."}, "notes": ["r is in Voigt's notation, with x, y and z along a, b and c. Symmetry gives the entries that aren't listed, and all change sign in the inverted crystal.", "Each largest value is over all polarisations of the light and directions of the field. The field's sense, which isn't given, is the one that makes r positive, and its parts' signs follow that.", "A field E changes the refractive index n by −n³rE/2.", "Copper's filled 3d levels lie too high in r²SCAN, which often makes the gap far too narrow, so the electrons' response may be several times too large.", "The tests that give the known error had no compound of Bi.", "The values leave out spin–orbit coupling.", "The remaining notes are on the crystal's structure and ground state.", "The ground state's band edges weren't searched for again with spin–orbit coupling, so its gap with that may be too wide. The ground state's two gaps alone don't show whether spin–orbit coupling has inverted the bands.", "r²SCAN puts Cu's and Ag's filled d levels too high, so such a compound's gap is typically 0.6 to 1.1 eV too narrow, and can close.", "With spin–orbit coupling a gap in r²SCAN is usually too narrow, unless the bands are inverted, so it needn't be nearer the real one than the gap without."], "structure": {"cell": {"a": 4.951, "b": 7.755, "c": 12.642}, "sites": [["Bi", "4a", 0.0901, 0.1191, 0.1307], ["Cu", "4a", 0.0226, 0.119, 0.4389], ["Pt", "4a", 0.0049, 0.6324, 0.7496], ["S", "4a", 0.2342, 0.6357, 0.9127], ["S", "4a", 0.2392, 0.1266, 0.9109], ["S", "4a", 0.2379, 0.3809, 0.704]], "relaxed_in": "r²SCAN", "starting_structure": "a calculated one from the Materials Project"}, "values": {"largest_r_pm_per_V": 3.76, "largest_n3r_pm_per_V": 261, "largest_n3r_over_the_permittivity_along_the_field_pm_per_V": 8.66, "of_the_largest_r": {"light_polarised": "at θ = 90° from z and φ = 45° from x", "field": "along c", "electrons_part_pm_per_V": 1.59, "ions_part_pm_per_V": 2.17, "clamped_permittivity_along_the_field": 30.1, "vibrations_that_give_most": [{"frequency_cm-1": 55, "part_pm_per_V": 1.5, "kinetic_energy": "76% on Bi and 13% on Cu"}, {"frequency_cm-1": 233, "part_pm_per_V": 0.55, "kinetic_energy": "84% on S and 10% on Cu"}, {"frequency_cm-1": 46, "part_pm_per_V": 0.42, "kinetic_energy": "50% on Bi, 36% on Pt and 11% on S"}]}, "r_pm_per_V": {"r63": 3.76, "r52": 2.61, "r41": 1.69}, "electrons_parts_pm_per_V": {"r63": 1.59, "r52": 1.61, "r41": 1.41}, "ions_parts_pm_per_V": {"r63": 2.17, "r52": 1.0, "r41": 0.29}, "refractive_indices_for_light_polarised": {"along a": 3.973, "along b": 4.248, "along c": 4.226}}, "ground_state": {"method": "r²SCAN", "program": "dft", "energy_above_hull_meV_per_atom": 0, "magnetic_order": "none"}, "notes_on_the_results": {"notes": ["The electrons' response keeps r²SCAN's own gap, which is about 0.7 eV on its k-mesh, though a mesh can miss the band edges. The cell is clamped, as above its acoustic resonances, so the part that a piezoelectric strain adds is left out.", "The product n³r is largest for about the same light and field as r.", "The ratio of n³r to the clamped permittivity along the field is largest for about the same light and field as r."]}, "run_times": {"this_property": ["r²SCAN DFPT Raman tensors and χ⁽²⁾ with their ground state (24 atoms, 30 k-points, 480-point k-mesh for the density and further k-points of its own for the field's response): 52 min on 16 vCPUs (Intel Xeon).", "r²SCAN DFPT Γ-point phonons, permittivity and Born charges with their ground state (24 atoms, 96 k-points, 288-point k-mesh for the density and further k-points of its own for the field's response): 14 min on 16 vCPUs (AMD EPYC).", "Together these used 18 vCPU-hours."]}}